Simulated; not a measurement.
{"formula": "Ta2NiP", "space_group": "P2_1/m", "property": "Bader charges", "method": {"name": "r²SCAN, with Bader's analysis of the density", "program": "our DFT code", "known_error": "In our tests on over 100 crystals, our DFT code's and VASP's mean charges of an element differed by 0.01 e in the median, and by about 0.3 e at most, in perchlorates, where our DFT code's match a calculation with all the electrons."}, "notes": ["A Bader charge is not an oxidation state: in a salt it's usually smaller, and in an alloy it also counts how the atoms share the space.", "Our own script averages the atoms' charges, and gives any maximum of the density on a bond between two like atoms of a non-metal or metalloid to those atoms.", "Electrons between the atoms, as in an electride, count as an atom's unless the density has a maximum there.", "The values leave out spin–orbit coupling."], "structure": {"cell": {"a": 4.991, "b": 3.481, "c": 6.984, "beta": 110.12}, "sites": [["Ta", "2e", 0.19, 0.25, 0.4242], ["Ta", "2e", 0.1949, 0.25, 0.9238], ["Ni", "2e", 0.638, 0.25, 0.7829], ["P", "2e", 0.6411, 0.25, 0.2845]], "relaxed_in": "r²SCAN", "starting_structure": "a calculated one, made by putting other elements into a structure from the Materials Project or the Crystallography Open Database and relaxing it with the learned potential PET-OMat"}, "values": {"mean_charges_e": {"Ta": 1.18, "Ni": -0.97, "P": -1.4}, "mean_basin_volumes_Å3": {"Ta": 14.1, "Ni": 13.0, "P": 15.8}}, "ground_state": {"method": "r²SCAN", "program": "our DFT code", "energy_above_hull_meV_per_atom": 0, "magnetic_order": "none"}, "run_times": {"this_property": ["Our DFT code, r²SCAN single point with Bader charges (8 atoms, 756 k-points): 19 s on 16 vCPUs (AMD EPYC)."]}}